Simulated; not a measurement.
{"formula": "MgTi3V5O16", "space_group": "P1", "property": "magnetic ground state among collinear orders", "method": {"name": "r²SCAN", "program": "dft", "known_error": "On oxides and halides that come out as metals without a U in our tests, it told rightly whether a magnet has a net moment or is an antiferromagnet in 25 of 44, and gave moments to 32 of 38 that have no magnetic order. Its competing phases and elements may have used any of our builds. Put on one zero, their energies agreed within 0.13 meV per atom in nine of ten, but about one magnetic run in fifty ended in another state."}, "notes": ["The moments are spins alone, and a site's is that within a sphere whose radius is about 0.4 of its atom's shortest bond.", "A label such as Ti1 counts that element's sites, in the structure's order.", "The polarisation is averaged over about 0.1 eV.", "Without a U, r²SCAN can turn an insulating oxide or halide with moments into a metal.", "r²SCAN can give a metal moments that are too large, or that the real one lacks, and can choose the wrong order."], "caution": "Some of these results are doubtful; see the notes after them.", "values": {"magnetic_order": "ferromagnetic", "kind_of_order_is_decided_in_this_method": false, "net_moment_μB_per_formula_unit": 7.0, "magnetisation_T": 0.3, "site_moments_μB": {"Ti1": 0.06, "Ti2": 0.06, "Ti3": 0.07, "V1": 0.89, "V2": 1.24, "V3": 0.95, "V4": 1.31, "V5": 0.94, "O2": -0.06, "O3": -0.06, "O9": -0.04, "O10": -0.11, "O14": -0.05}, "spin_polarisation_at_fermi_level_percent": 100, "whole_band_gap_of_the_insulating_spin_eV": 3.38, "list_of_orders": [{"order": "parallel spins", "energy_meV_per_magnetic_atom": 0}, {"order": "spins opposed in none of the V3–V5 pairs at 2.88 Å, none of the V1–V5 pairs at 2.90 Å, all of the V2–V4 pairs at 3.12 Å, none of the V2–V3 pairs at 3.52 Å, none of the V1–V4 pairs at 3.56 Å and none at 3.60 Å", "energy_meV_per_magnetic_atom": 2.0}, {"order": "spins opposed in none of the V3–V5 pairs at 2.88 Å, all of the V1–V5 pairs at 2.90 Å, none of the V2–V4 pairs at 3.12 Å, none of the V2–V3 pairs at 3.52 Å, none of the V1–V4 pairs at 3.56 Å and none at 3.60 Å", "energy_meV_per_magnetic_atom": 9.6}, {"order": "spins opposed in all of the V3–V5 pairs at 2.88 Å, none of the V1–V5 pairs at 2.90 Å, none of the V2–V4 pairs at 3.12 Å, all of the V2–V3 pairs at 3.52 Å, none of the V1–V4 pairs at 3.56 Å and all at 3.60 Å", "energy_meV_per_magnetic_atom": 11.0}]}, "structure": {"cell": {"a": 5.853, "b": 5.844, "c": 9.04, "alpha": 89.39, "beta": 88.79, "gamma": 60.78}, "sites": [["Mg", "1a", -0.0009, -0.0037, -0.0072], ["Ti", "1a", 0.5046, -0.0052, 0.8119], ["Ti", "1a", 0.8631, 0.7948, 0.3381], ["Ti", "1a", 1.0037, 0.5052, 0.8124], ["V", "1a", 0.0191, 1.0102, 0.5906], ["V", "1a", 0.3348, 0.3258, 0.1046], ["V", "1a", 0.3474, 0.8248, 0.3138], ["V", "1a", 0.5061, 0.4955, 0.8126], ["V", "1a", 0.8166, 0.3218, 0.325], ["O", "1a", 0, 0.9842, 0.209], ["O", "1a", 0.0096, 0.4721, 0.2189], ["O", "1a", 0.148, 0.1304, 0.4505], ["O", "1a", 0.1513, 0.7008, 0.4489], ["O", "1a", 0.1928, 0.1822, 0.9512], ["O", "1a", 0.187, 0.6217, 0.9498], ["O", "1a", 0.3245, 0.8382, 0.7154], ["O", "1a", 0.3391, 0.3233, 0.7085], ["O", "1a", 0.4983, 0.4816, 0.2153], ["O", "1a", 0.4805, 0.9973, 0.2146], ["O", "1a", 0.6258, 0.1856, 0.9502], ["O", "1a", 0.6645, 0.654, 0.4262], ["O", "1a", 0.6735, 0.6661, 0.9209], ["O", "1a", 0.7199, 0.135, 0.4492], ["O", "1a", 0.8552, 0.3117, 0.7166], ["O", "1a", 0.8473, 0.8375, 0.7116]], "relaxed_in": "r²SCAN", "starting_structure": "a calculated one from the Alexandria database"}, "ground_state": {"method": "r²SCAN", "program": "dft", "energy_above_hull_meV_per_atom": 79}, "notes_on_the_results": {"notes": ["By their coarse meshes of k-points, the list's energies can be several meV off.", "The magnetic order is undecided, since the lowest states are too close to rank with confidence. One of them has opposed spins and no net moment, and the values are for another.", "This is the lowest state found from 50 collinear starts. The list's distances and energies, per V, are from rougher runs with fewer k-points, on the structure relaxed from parallel spins. With the full k-points, and relaxed only where that promised a gain, the best other state lies 2.0 meV per V higher. The list leaves out further states, from +11.3 up.", "It is a half-metal, with its gap in the minority spin."]}}